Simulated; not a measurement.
{"formula": "Ba3YGa2O8", "space_group": "C2/m", "property": "a calculation that gave no result", "of": {"calculation": "a fit to the energies of spin orders", "settings": {"transition": "Curie"}}, "method": {"name": "a fit to the energies of spin orders, for the crystal as relaxed in r²SCAN", "program": "The DFT code for the ground state"}, "notes": ["The remaining notes are on the crystal's structure and ground state.", "Where the moments lie on non-metals, the gap in r²SCAN can be far narrower than a hybrid functional's.", "r²SCAN can choose the wrong magnetic order, or give one to a crystal that really has none."], "caution": "Some of these results are doubtful; see the notes after them.", "structure": {"cell": {"a": 10.338, "b": 5.925, "c": 7.494, "beta": 93.89}, "sites": [["Ba", "2a", 0, 0, 0], ["Ba", "4i", 0.3319, 0, 0.3378], ["Y", "2c", 0, 0, 0.5], ["Ga", "4i", 0.3373, 0, 0.7759], ["O", "4i", 0.1605, 0, 0.7247], ["O", "4i", 0.3894, 0, 0.015], ["O", "8j", 0.0996, 0.2522, 0.3386]], "relaxed_in": "r²SCAN", "starting_structure": "a calculated one from the Alexandria database"}, "ground_state": {"method": "r²SCAN", "program": "dft", "energy_above_hull_meV_per_atom": 66, "magnetic_order": "ferromagnetic", "kind_of_order_is_decided_in_this_method": false}, "notes_on_the_results": {"notes": ["Those differ slightly, which adds to the error of any difference between the runs, and can by itself fail a check.", "The calculation in r²SCAN gave no ordering temperature. The couplings were to be fitted to the energies of collinear orders. 13 runs were made, in cells of up to 56 atoms, of which 6 are left out, for moments that changed their sizes or directions. The k-meshes have 12 to 24 points. That leaves too few to fix the couplings, so there are no values. Spins that turn over or change size with their order don't follow a Heisenberg model.", "The remaining notes are on the crystal's structure and ground state.", "The crystal's relaxation began in space group P-3m1 with 14 atoms in the primitive cell, and didn't keep that symmetry.", "The magnetic order is undecided, since the lowest states are too close to rank with confidence.", "The gap depends on the order: in r²SCAN and on the same k-points, another state, with opposed spins and no net moment, has a gap that is 0.12 eV wider."]}, "run_times": {"this_calculation": ["r²SCAN single point, 12 runs (spin-polarised): from 22 s (28 atoms, 24 k-points) to 2.8 min (56 atoms, 12 k-points) on 16 vCPUs (Intel Xeon), summing to 13 min.", "r²SCAN single point, 7 runs (spin-polarised): from 8 s (28 atoms, 24 k-points) to 28 s (56 atoms, 12 k-points) on 16 vCPUs (Intel Xeon), summing to 2.1 min.", "Together these used 4.1 vCPU-hours."]}}